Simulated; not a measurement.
{"formula": "Cs2KSb", "space_group": "P6_3/mmc", "property": "relaxed structure and formation energy", "method": {"name": "r²SCAN+rVV10", "program": "dft"}, "notes": ["A learned potential took the relaxation's first steps, and DFT finished it. No distortion of lower symmetry was looked for, except any that an order of spins or orbitals brings, so the crystal may be unstable against one.", "The values with spin–orbit coupling rest on a further run, with no atom moved. All the others leave it out.", "The hull is built from a list of measured and predicted phases of these elements, in the same method. Most of those were relaxed by a learned potential and then loosely by DFT, which in a few left the potential's cell as it was.", "The formation energy is relative to bcc Cs, bcc K and rhombohedral Sb.", "Without spin–orbit coupling, a narrow gap in r²SCAN+rVV10 of a compound of Sb, Te, Hg or Tl can be too wide as well as too narrow."], "caution": "Some of these results are doubtful; see the notes after them.", "structure": {"cell": {"a": 6.186, "c": 11.891}, "sites": [["Cs", "4f", "1/3", "2/3", 0.5846], ["K", "2b", 0, 0, 0.25], ["Sb", "2c", "1/3", "2/3", 0.25]], "relaxed_in": "r²SCAN+rVV10", "before_relaxation": {"source": "a calculated one, made by putting other elements into a structure from the Materials Project or the Crystallography Open Database and relaxing it with the learned potential PET-OMat", "space_group": "P6_3/mmc", "cell": {"a": 6.331, "c": 12.174}, "sites": [["Cs", "4f", "1/3", "2/3", 0.5847], ["K", "2b", 0, 0, 0.25], ["Sb", "2c", "1/3", "2/3", 0.25]]}}, "values": {"formation_energy_eV_per_atom": -0.574, "energy_above_hull_meV_per_atom": 13, "cohesive_energy_eV_per_atom": 1.89, "band_gap_eV": 0.56, "gap_is_direct": false, "least_direct_gap_eV": 0.72, "density_g_per_cm3": 3.6, "volume_Å3_per_atom": 49.26, "magnetic_order": "none", "formation_energy_with_spin_orbit_eV_per_atom": -0.576, "band_gap_with_spin_orbit_eV": 0.52, "least_direct_gap_with_spin_orbit_eV": 0.57, "dimensions_of_bonding": 3, "is_polar": false, "nearest_neighbours_Å": {"K–Sb": 3.57, "Cs–Cs": 3.93}, "neighbours": {"Cs": "4 Cs (1 at 3.93 and 3 at 4.10 Å), 4 Sb (1 at 3.98 and 3 at 4.08 Å) and 3 K at 4.08 Å", "K": "3 Sb at 3.57 Å and 6 Cs at 4.08 Å", "Sb": "3 K at 3.57 Å and 8 Cs (2 at 3.98 and 6 at 4.08 Å)"}, "lowest_mixture_of_other_formulas": [{"formula": "CsK2Sb", "space_group": "Fm-3m", "share_of_atoms": 0.5, "formation_energy_eV_per_atom": -0.595, "structure_is_from": "the Materials Project"}, {"formula": "Cs3Sb", "space_group": "Pmmn", "share_of_atoms": 0.5, "formation_energy_eV_per_atom": -0.578, "structure_is_from": "our own calculations"}], "energy_above_that_mixture_meV_per_atom": 13}, "notes_on_the_results": {"notes": ["With a gap as narrow as this crystal's, r²SCAN+rVV10 can put the wrong valley lowest, as it does in Ge.", "Learned potentials relaxed some other structures of this formula and put them higher, and DFT didn't calculate them. The nearest is in space group Fm-3m, and is estimated to lie about 95 meV per atom higher.", "The relaxed crystal is itself among the listed phases, one from OQMD.", "No moments survive from a start with parallel spins.", "The band gap is indirect, from M to Γ. The least direct gap lies at Γ."], "on_the_method": {"known_error": "On compounds with a large volume per atom in our tests, it missed measured formation enthalpies by 0.06 eV per atom and volumes by 1.7% on average. Its competing phases and elements may have used any of our builds. Put on one zero, their energies agreed within 0.13 meV per atom in nine of ten, but about one magnetic run in fifty ended in another state."}}, "run_times": {"relaxation_and_ground_state": ["The learned potential PET-MAD, first guess at the structure, which DFT may not use (8 atoms): 12 s on 4 vCPUs (AMD EPYC).", "r²SCAN+rVV10 single point, 2 runs (8 atoms): 6 s (48 k-points) and 9 s (32 k-points, spin-polarised) on 4 vCPUs.", "r²SCAN+rVV10 relaxation (8 atoms, 75 k-points, 5 steps): 11 s on 4 vCPUs (AMD EPYC).", "r²SCAN+rVV10 relaxation (8 atoms, 144 k-points, 2 steps): 7 s on 16 vCPUs (Intel Xeon).", "r²SCAN+rVV10 single point with band energies (8 atoms, 75 k-points, bands at 56 k-points): 7 s on 16 vCPUs (Intel Xeon).", "r²SCAN+rVV10 single point with band energies (8 atoms, 75 k-points, bands at 18 k-points): 15 s on 4 vCPUs (Intel Xeon).", "r²SCAN+rVV10+SOC single point with band energies (8 atoms, 48 k-points, bands at 10 k-points): 10 s on 16 vCPUs (Intel Xeon).", "Together these used 9.9 vCPU-minutes."]}}